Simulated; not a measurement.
{"formula": "BiSb3Se6", "space_group": "P2_1/m", "property": "Mössbauer parameters", "of": {"nucleus": "121Sb"}, "method": {"name": "r²SCAN+rVV10", "program": "dft", "known_error": "In our tests its isomer shifts missed 16 measured ones by 0.5 mm/s on average, and its quadrupole couplings missed 83 measured ones of various elements, three of them Sb's, by 10% in the median."}, "notes": ["The parameters are for atoms at rest. Velocities are for the γ ray of 37.13 keV. The coupling is eQVzz, for the ground level's tabulated quadrupole moment Q of −543 mb (Stone, IAEA, INDC(NDS)-0833, 2021). A site's number counts its element's sites in the structure's order.", "The isomer shift is against InSb, from the density at the nucleus by a straight line that is fitted to the measured shifts of 16 sites. In our tests that line put InSb itself at +0.47 mm/s, and not at zero. How well it ranks similar crystals hasn't been tested.", "Spin–orbit coupling is left out, which can move the gradients at and beside Bi and Sb. In our tests it moved some heavy elements' by next to nothing, and Bi's in Bi₂Se₃ by over half.", "The remaining notes are on the crystal's structure and ground state.", "The ground state's band edges weren't searched for again with spin–orbit coupling, so its gap with that may be too wide. The ground state's two gaps alone don't show whether spin–orbit coupling has inverted the bands.", "Without spin–orbit coupling, the gap in r²SCAN+rVV10 of a compound of Pb, Bi or Po can be far wider than the real one, as it is in PbTe and Bi₂Te₃.", "With spin–orbit coupling a gap in r²SCAN+rVV10 is usually too narrow, unless the bands are inverted, so it needn't be nearer the real one than the gap without."], "structure": {"cell": {"a": 11.912, "b": 4.034, "c": 12.282, "beta": 105.68}, "sites": [["Bi", "2e", 0.1757, 0.25, 0.4963], ["Sb", "2e", 0.3521, 0.25, 0.9323], ["Sb", "2e", 0.5865, 0.25, 0.6448], ["Sb", "2e", 0.9426, 0.25, 0.1678], ["Se", "2e", 0.1313, 0.25, 0.9836], ["Se", "2e", 0.2521, 0.25, 0.2946], ["Se", "2e", 0.5859, 0.25, 0.9066], ["Se", "2e", 0.6128, 0.25, 0.4397], ["Se", "2e", 0.7589, 0.25, 0.2428], ["Se", "2e", 0.975, 0.25, 0.6204]], "relaxed_in": "r²SCAN+rVV10", "starting_structure": "a calculated one from the Alexandria database"}, "values": {"sites": {"Sb1": {"isomer_shift_mm_per_s": -7.79, "quadrupole_coupling_mm_per_s": -0.96, "Vzz_1e21_V_per_m2": 2.19, "asymmetry": 0.35, "Vzz_axis": "towards a neighbouring Se"}, "Sb2": {"isomer_shift_mm_per_s": -6.39, "quadrupole_coupling_mm_per_s": 5.95, "Vzz_1e21_V_per_m2": -13.6, "asymmetry": 0.1, "Vzz_axis": "at 26° to its shortest bond (to Se)"}, "Sb3": {"isomer_shift_mm_per_s": -5.67, "quadrupole_coupling_mm_per_s": 8.41, "Vzz_1e21_V_per_m2": -19.2, "asymmetry": 0.01, "Vzz_axis": "at 33° to its shortest bond (to Se)"}}, "mean_isomer_shift_mm_per_s": -6.62}, "ground_state": {"method": "r²SCAN+rVV10", "program": "dft", "energy_above_hull_meV_per_atom": 23, "magnetic_order": "none"}, "notes_on_the_results": {"notes": ["By Löwdin's projections, Sb1's valence shell holds 1.95 s and 2.41 p electrons, of which the p orbital along the axis of Vzz holds 0.79 electrons, and the two across it 0.81 each on average; Sb2's valence shell holds 1.89 s and 2.49 p electrons, of which the p orbital along the axis of Vzz holds 0.89 electrons, and the two across it 0.80 each on average; Sb3's valence shell holds 1.88 s and 2.52 p electrons, of which the p orbital along the axis of Vzz holds 0.95 electrons, and the two across it 0.79 each on average. These counts move charge from anions to cations, so they compare only between sites with like neighbours, and to about 0.03 electron. In our tests an imbalance of under 0.2 electron followed the gradient poorly. In a few test crystals an s electron was worth about −19 mm/s of shift, and a p electron +1."]}, "run_times": {"this_property": ["r²SCAN+rVV10 single point with electric field gradients (20 atoms, 72 k-points): 22 s on 16 vCPUs (AMD EPYC).", "r²SCAN+rVV10 single point (20 atoms, 72 k-points): 32 s on 16 vCPUs (AMD EPYC).", "Together these used 14 vCPU-minutes."]}}